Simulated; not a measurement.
{"formula": "BaPdZn", "space_group": "P2_13", "property": "electric field gradients and quadrupole couplings", "method": {"name": "r²SCAN", "program": "our DFT code", "known_error": "In our tests on 74 crystals, 83 quadrupole couplings of various elements lay typically 10% from the measured ones, and within 25% four times in five, though small ones can be far off."}, "notes": ["The gradients are for atoms at rest. Vzz is the tensor's principal value of largest size. A coupling is the size of eQVzz/h, for the isotope's tabulated quadrupole moment Q (Stone, IAEA, INDC(NDS)-0833, 2021).", "The gradient at Pd is what is left of large parts that cancel. In our repeats of gradients over 0.3 × 10²¹ V/m² that passed our other checks, our DFT code's and VASP's sizes differed by over a quarter at 3 of 36 sites of Pd and 12 of 55 of Pt."], "caution": "Some of these results are doubtful; see the notes after them.", "values": {"sites": {"Ba": {"Vzz_1e21_V_per_m2": -0.64, "asymmetry": 0.0, "isotope": "137Ba", "quadrupole_coupling_size_MHz": 3.63, "highest_NQR_line_MHz": 1.81}, "Pd": {"Vzz_1e21_V_per_m2": 9.28, "asymmetry": 0.0, "isotope": "105Pd", "quadrupole_coupling_size_MHz": 148, "highest_NQR_line_MHz": 44.4}, "Zn": {"Vzz_1e21_V_per_m2": 6.74, "asymmetry": 0.0, "Vzz_axis": "along ⟨111⟩", "isotope": "67Zn", "quadrupole_coupling_size_MHz": 19.9, "highest_NQR_line_MHz": 5.97}}}, "structure": {"cell": {"a": 6.88}, "sites": [["Ba", "4a", 0.0913, 0.0913, 0.0913], ["Pd", "4a", 0.8259, 0.8259, 0.8259], ["Zn", "4a", 0.4061, 0.4061, 0.4061]], "relaxed_in": "r²SCAN", "starting_structure": "a calculated one from the Alexandria database"}, "ground_state": {"method": "r²SCAN", "program": "our DFT code", "energy_above_hull_meV_per_atom": 32, "magnetic_order": "none"}, "notes_on_the_results": {"notes": ["Among the atoms of Zn, Vzz lies along 4 different directions.", "At Ba and Pd, a coarser mesh of k-points may change the gradient by up to a quarter, or by 0.04 × 10²¹ V/m² where it is small.", "The remaining notes are on the crystal's structure and ground state.", "The crystal lies 32 meV per atom above another structure of this formula, one from OQMD in space group P6_3/mmc."]}, "run_times": {"this_property": ["Our DFT code, r²SCAN single point with electric field gradients (12 atoms, 686 k-points): 23 s on 16 vCPUs (Intel Xeon).", "Our DFT code, r²SCAN single point with electric field gradients (12 atoms, 250 k-points): 29 s on 4 vCPUs (Intel Xeon).", "Together these used 8.1 vCPU-minutes."]}}